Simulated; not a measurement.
{"formula": "Ba8Ir2Au", "space_group": "C2/m", "property": "orbital make-up of the electronic states", "method": {"name": "r²SCAN, with Löwdin's projections of the states", "program": "our DFT code", "known_error": "In our tests on 61 crystals, our DFT code and VASP agreed within 0.05 eV on a centre and 1 point on a share nine times in ten, but another choice of orbitals often changes a share by 10 to 60% of itself, and typically moves a centre by 0.1 eV, or by 0.3 for an early metal's d and 0.7 for a metal's p."}, "notes": ["Our DFT code projects the states on free atoms' orbitals, made orthogonal by Löwdin's method, and our own script averages over energy, so counts and shares are approximate.", "A shell's centre is the mean energy of the middle 80% of its filled states, over all its element's atoms, and its marks are the means around their 10% and 90% points. Its count includes its share of the bonds, so a formally empty shell has one too.", "Energies are from the Fermi level, and states are counted down to −12 eV, or −17 for Ba 5p. A shell may have gaps between its marks, so its centre is a mean and needn't be a level. Weight in a distant band can pull a mark far out, and the centre too.", "Densities of states are of both spins, and are converged to about 5%, except beside narrow peaks and in dips. Those at the Fermi level are averaged over about 0.1 eV, so beside a steep edge they take in its tail.", "The rest of the states lies in shells that aren't named, such as most elements' outer s, or in no orbital, as between the atoms. Most metals' empty p shells aren't projected on, so their neighbours' counts and shares take in part of that weight.", "The empty d shell of Ba is projected on for the shares, and not for the counts.", "The d shell of Ba is wide enough to take in part of the neighbours' states, so its weight at the Fermi level can be too high.", "These states are calculated without spin–orbit coupling, which would split Au 5d, Ba 5p and Ir 5d."], "structure": {"cell": {"a": 14.46, "b": 11.078, "c": 6.624, "beta": 91.88}, "sites": [["Ba", "4i", 0.184, 0, 0.7371], ["Ba", "4i", 0.3992, 0, 0.2521], ["Ba", "8j", 0.1103, 0.2333, 0.2385], ["Ir", "4i", 0.3834, 0, 0.7541], ["Au", "2a", 0, 0, 0]], "relaxed_in": "r²SCAN", "starting_structure": "a calculated one from the Alexandria database"}, "values": {"filled_shells": {"Ba 5p": {"electrons_per_atom": 6.0, "centre_eV": -14.25, "lower_mark_eV": -14.5, "upper_mark_eV": -13.8}, "Ir 5d": {"electrons_per_atom": 8.9, "centre_eV": -1.81, "lower_mark_eV": -2.1, "upper_mark_eV": -1.4}, "Au 5d": {"electrons_per_atom": 9.9, "centre_eV": -4.61, "lower_mark_eV": -4.7, "upper_mark_eV": -4.5}}, "states_at_the_fermi_level_per_eV_per_atom": 0.66, "mean_states_per_eV_per_atom_in_ranges_from_the_fermi_level": {"−1.5 to 0 eV": 0.65, "−0.3 to 0 eV": 0.59, "0 to 0.3 eV": 0.76, "0 to 1.5 eV": 1.24}, "shares_at_the_fermi_level_percent": {"Ba 5d": 68, "Ir 5d": 5, "the rest": 27}, "states_at_the_fermi_level_per_eV_per_atom_of_its_element": {"Ba 5d": 0.62, "Ir 5d": 0.17, "Au 5d": 0.023}}, "ground_state": {"method": "r²SCAN", "program": "our DFT code", "energy_above_hull_meV_per_atom": 67, "magnetic_order": "none"}, "notes_on_the_results": {"notes": ["Within 1.5 eV of the Fermi level the density of states, per eV and atom and averaged over about 0.1 eV, is highest (1.68) at the upper end of that range. Within 1.5 eV of the Fermi level it is lowest (0.28) at −1.20 eV."]}, "run_times": {"this_property": ["Our DFT code, r²SCAN single point with density of states, 2 runs (11 atoms, 96 k-points, 640-point k-mesh for the density of states): 58 to 61 s each on 16 vCPUs (AMD EPYC).", "Of these, the runs added for the analysis of the shells (methods run: r²SCAN) used 15 vCPU-minutes.", "Of these, the runs added for the analysis of the Fermi level (methods run: r²SCAN) used 16 vCPU-minutes.", "A calculation may also rest on runs that weren't added for it."]}}